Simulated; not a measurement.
{"formula": "ZrRh3", "space_group": "Pm-3m", "property": "relaxed structure and ground state", "method": {"name": "BEEF-vdW", "program": "VASP 6.6.1", "in_general": "The crystal is relaxed with density functional theory in VASP, a plane-wave PAW code, using BEEF-vdW, a nonlocal van der Waals functional that was trained on molecules, solids and surfaces, with spin. DFT starts from a learned potential's guess (PET-MAD or PET-OMat) where that lies near the starting structure, and from the starting structure too where the guess goes far. A few collinear magnetic orders are tried wherever a moment survives, and the relaxation keeps the starting symmetry unless such an order lowers it. All this is at 0 K, for perfectly ordered crystals, without zero-point energy, spin–orbit coupling or a Hubbard U. VASP gives the energies, forces and stresses, and our own optimiser moves the atoms and the cell, with the stress corrected for the finite cutoff."}, "values": {"volume_Å3_per_atom": 15.7, "density_g_per_cm3": 10.58, "formation_energy_eV_per_atom": -0.7, "band_gap_eV": 0.0, "magnetic_order": "none"}, "structure": {"cell": {"a": 3.975}, "sites": [["Zr", "1a", 0, 0, 0], ["Rh", "3c", 0, 0.5, 0.5]], "relaxed_in": "BEEF-vdW", "starting_structure": "a measured one from the Crystallography Open Database", "before_relaxation": {"space_group": "Pm-3m", "cell": {"a": 3.92}, "sites": [["Zr", "1a", 0, 0, 0], ["Rh", "3c", 0, 0.5, 0.5]]}}, "measured": ["Measured at an unlisted temperature: a = 3.920 Å (Institute of Physics Conference Series 37, 85, 1978; COD 1539035). The relaxed volume is 4.3% larger."], "notes_on_the_results": {"notes": ["Relaxed ZrRh₃: space group Pm-3m, 4 atoms in the primitive cell, 15.70 Å³ per atom, 10.58 g/cm³", "Neighbours: Zr has 12 Rh at 2.81 Å [cuboctahedron]. Rh has 4 Zr at 2.81 Å and 8 Rh at 2.81 Å [cuboctahedron]. The shortest Zr–Zr distance is 3.97 Å.", "Formation energy: −0.700 eV per atom, from hcp Zr (space group P6_3/mmc) and fcc Rh (space group Fm-3m).", "Magnetism: no moments. No lower state came from starting with parallel spins.", "Band gap (BEEF-vdW): none, so it is a metal. The density of states at the Fermi level, averaged over about 0.1 eV, is 0.91 per eV per atom."]}, "run_times": {"this_calculation": ["VASP, BEEF-vdW single point, 3 runs (4 atoms, light settings): from 24 s (500 k-points, spin-polarised) to 27 s (500 k-points) on 16 vCPUs, summing to 76 s.", "The learned potential PET-OMat, finite-difference Hessian to precondition DFT's relaxation, 2 runs (4 atoms): 9 to 11 s each on 4 vCPUs (Intel Xeon).", "VASP, BEEF-vdW relaxation, 2 runs (4 atoms, 3 steps): 38 s (500 k-points) and 2.4 min (2,048 k-points) on 16 vCPUs.", "VASP, BEEF-vdW single point with band energies (4 atoms, 686 k-points, bands at 100 k-points): 41 s on 16 vCPUs (Intel Xeon).", "Together these used 80 vCPU-minutes."]}}